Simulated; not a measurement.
{"formula": "Na2NpN3", "space_group": "C2/m", "property": "band gap", "method": {"name": "HSE06, without phonons or spin–orbit coupling, but for the values that name the coupling", "program": "dft", "known_error": "In our three tests on gaps that end in an empty f level, HSE06 without spin–orbit coupling lay 0 to 1.1 eV above the measured optical gap."}, "notes": ["HSE06's band edges were sought on its k-mesh, at points where the ground state's bands lie at or near their edges, and where its own levels pointed to a narrower gap. So a place that symmetry doesn't fix is usually taken from those bands, and is only rough.", "The change that spin–orbit coupling makes to the gap is from HSE06 made self-consistent with it.", "Coordinates of k are in the reciprocal axes of the conventional cell."], "structure": {"cell": {"a": 6.031, "b": 9.969, "c": 6.012, "beta": 111.77}, "sites": [["Na", "2a", 0, 0, 0], ["Na", "2d", 0, 0.5, 0.5], ["Na", "4g", 0, 0.3427, 0], ["Np", "4h", 0, 0.1684, 0.5], ["N", "4i", 0.1815, 0, 0.6985], ["N", "8j", 0.2582, 0.1968, 0.3099]], "relaxed_in": "r²SCAN", "starting_structure": "a calculated one from the Alexandria database"}, "values": {"band_gap_eV": 2.05, "gap_type": "indirect", "valence_top_at": "near k = (0.61, 0, −0.29)", "conduction_bottom_at": "near k = (0.4, 0, 0.1)", "least_direct_gap_eV": 2.14, "least_direct_gap_at": "near k = (0.61, 0, −0.29)", "band_gap_with_spin_orbit_eV": 1.63, "least_direct_gap_with_spin_orbit_eV": 1.67}, "ground_state": {"method": "r²SCAN", "program": "dft", "energy_above_hull_meV_per_atom": 50, "band_gap_eV": 0.86, "band_gap_with_spin_orbit_eV": 0.59, "magnetic_order": "none"}, "run_times": {"this_property": ["HSE06 single point with band energies, 2 runs (12 atoms): 33 s (3×3×3 k-mesh, bands at 4 k-points) and 1.9 min (100 k-points, bands at 7 k-points) on 16 vCPUs (AMD EPYC).", "HSE06+SOC single point with band energies (12 atoms, 3×3×3 k-mesh, bands at 4 k-points): 2.7 min on 16 vCPUs (AMD EPYC).", "Together these used 82 vCPU-minutes."]}}